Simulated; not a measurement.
{"formula": "C30H20Cl2", "space_group": "P-1", "property": "orbital make-up of the electronic states", "method": {"name": "r²SCAN+rVV10, with Löwdin's projections of the states", "program": "our DFT code", "known_error": "In our tests on 61 crystals, our DFT code and VASP agreed within 0.05 eV on a centre and 1 point on a share nine times in ten, but another choice of orbitals often changes a share by 10 to 60% of itself, and typically moves a centre by 0.1 eV, or by 0.3 for an early metal's d and 0.7 for a metal's p."}, "notes": ["Our DFT code projects the states on free atoms' orbitals, made orthogonal by Löwdin's method, and our own script averages over energy, so counts and shares are approximate.", "A shell's centre is the mean energy of the middle 80% of its filled states, over all its element's atoms, and its marks are the means around their 10% and 90% points. Its count includes its share of the bonds, so a formally empty shell has one too.", "Energies are from the valence-band top, and states are counted down to −12 eV, or −17 for C 2p and Cl 3p. A shell may have gaps between its marks, so its centre is a mean and needn't be a level. Weight in a distant band can pull a mark far out, and the centre too.", "The shares of the highest filled and the lowest empty state are means over any states that are degenerate with them. Those within 0.3 eV can differ, since a flatter band nearby can outweigh that state.", "The rest of the states lies in shells that aren't named, such as most elements' outer s, or in no orbital, as between the atoms."], "caution": "The crystal's structure or ground state is in some doubt; see the notes after the results.", "structure": {"cell": {"a": 6.736, "b": 9.436, "c": 9.454, "alpha": 66.69, "beta": 72.81, "gamma": 79.1}, "sites": [["C", "2i", 0.0174, 0.0395, 0.3097], ["C", "2i", 0.0774, 0.7848, 0.085], ["C", "2i", 0.1097, 0.3051, 0.1867], ["C", "2i", 0.1004, 0.5898, 0.3435], ["C", "2i", 0.0973, 0.6434, 0.7683], ["C", "2i", 0.1193, 0.3788, 0.5947], ["C", "2i", 0.1388, 0.1874, 0.8559], ["C", "2i", 0.1652, 0.1469, 0.2274], ["C", "2i", 0.1887, 0.9069, 0.6459], ["C", "2i", 0.1925, 0.6766, 0.1821], ["C", "2i", 0.2184, 0.4681, 0.437], ["C", "2i", 0.2331, 0.2658, 0.7009], ["C", "2i", 0.2507, 0.7487, 0.6815], ["C", "2i", 0.4395, 0.437, 0.3682], ["C", "2i", 0.4692, 0.7048, 0.6235], ["H", "2i", 0.063, 0.9168, 0.3394], ["H", "2i", 0.1501, 0.8462, 0.9615], ["H", "2i", 0.1385, 0.5198, 0.801], ["H", "2i", 0.2278, 0.3869, 0.1213], ["H", "2i", 0.231, 0.1055, 0.9346], ["H", "2i", 0.3056, 0.9896, 0.5808], ["H", "2i", 0.3569, 0.653, 0.1335], ["H", "2i", 0.3995, 0.2447, 0.6588], ["H", "2i", 0.4323, 0.1993, 0.4346], ["H", "2i", 0.4677, 0.4639, 0.6956], ["Cl", "2i", 0.425, 0.0814, 0.1733]], "relaxed_in": "r²SCAN+rVV10", "starting_structure": "a measured one from the Crystallography Open Database"}, "values": {"filled_shells": {"C 2p": {"electrons_per_atom": 3.1, "centre_eV": null, "lower_mark_eV": null, "upper_mark_eV": -1.9}, "H 1s": {"electrons_per_atom": 0.7, "centre_eV": -6.52, "lower_mark_eV": -10.4, "upper_mark_eV": -3.8}, "Cl 3p": {"electrons_per_atom": 5.1, "centre_eV": -4.16, "lower_mark_eV": -7.6, "upper_mark_eV": -2.5}}, "shares_within_0.3_eV_of_the_valence_band_top_percent": {"C 2p": 96, "Cl 3p": 2, "H 1s": 1, "the rest": 1}, "shares_within_0.3_eV_of_the_conduction_band_bottom_percent": {"C 2p": 95, "H 1s": 1, "Cl 3p": 1, "the rest": 3}, "shares_of_the_highest_filled_state_percent": {"C 2p": 96, "Cl 3p": 2, "H 1s": 1, "the rest": 1}, "shares_of_the_lowest_empty_state_percent": {"C 2p": 94, "H 1s": 2, "Cl 3p": 1, "the rest": 3}}, "ground_state": {"method": "r²SCAN+rVV10", "program": "our DFT code", "energy_above_hull_meV_per_atom": 180, "magnetic_order": "none"}, "notes_on_the_results": {"notes": ["Part of C 2p lies far down, among the s bands, which pull its lower mark down to −12.2 eV, and can pull its centre too, which comes out at −5.96 eV, so neither is given as a value.", "The remaining notes are on the crystal's structure and ground state.", "Its volume ends 7% smaller than in the measured structure from which it began. The calculation leaves out thermal and zero-point expansion.", "In our tests on crystals of molecules, so narrow a gap in r²SCAN+rVV10 was typically 25 to 40% narrower than HSE06's, which may itself be too narrow."]}, "run_times": {"this_property": ["Our DFT code, r²SCAN+rVV10 single point with density of states (52 atoms, 36 k-points, 441-point k-mesh for the density of states): 91 s on 16 vCPUs (AMD EPYC)."]}}